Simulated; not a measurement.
{"formula": "Sr3Al2P4", "space_group": "C2/c", "property": "point defect", "of": {"defect": "O on P's site", "site": ["P", "8f", 0.1608, 0.0789, 0.5789]}, "method": {"name": "r²SCAN supercell at one k-point, searched from several starting structures in PBEsol, corrected for its size, and set against HSE06's band edges", "program": "VASP 6.6.1, with our DFT code for the band edges and the permittivity, and pydefect 0.10.1 for the correction", "known_error": "Twenty donors' levels were 0.15 eV from measured ones on average, but the seven deeper than 0.1 eV were 0.4 off and the worst 1.4; formation energies were 0.5 eV off for Schottky and Frenkel pairs, nearly all in halides, and a like calculation of neutral oxygen vacancies was 0.8 eV off."}, "notes": ["Charges from +1 to −1 were calculated, in a supercell of 54 atoms whose images lie 10.2 Å apart. There, at one mean-value k-point, away from Γ, VASP relaxed twelve defect structures with PBEsol, and then, with r²SCAN, the best at each charge that the defect held. A relaxation stops, often at its first step in the second functional, once it is predicted to gain under 4 meV more in the first or 8 meV in the second, and that gain is counted. One that runs out of steps may have up to 50 meV left. The size correction (after Kumagai and Oba) uses a static permittivity of 13.3 to 17.2 by axis. Of two sites it is on the one that is lowest at a charge of +1, by 0.24 eV in PBEsol. Its other charges were started only there, and on another site its levels may differ.", "O₂ is taken as no richer than at 1000 K and 1 bar, and all else is at 0 K.", "The remaining notes are on the crystal's structure and ground state.", "The gap in r²SCAN is typically 20 to 30% too narrow, by our tests."], "caution": "Some of these results are doubtful; see the notes after them.", "structure": {"cell": {"a": 13.199, "b": 10.184, "c": 6.682, "beta": 91.21}, "sites": [["Sr", "4e", 0, 0.0983, 0.25], ["Sr", "8f", 0.1226, 0.3692, 0.5427], ["Al", "8f", 0.2051, 0.1231, 0.9197], ["P", "8f", 0.1186, 0.3225, 0.0237], ["P", "8f", 0.1608, 0.0789, 0.5789]], "relaxed_in": "r²SCAN", "starting_structure": "a calculated one from the Materials Project"}, "values": {"host_band_gap_eV": 1.98, "stable_charges": [1, 0, -1], "transition_levels": [{"charges": "+1/0", "above_valence_band_eV": 1.74, "below_conduction_band_eV": 0.23}, {"charges": "0/-1", "above_valence_band_eV": 1.74, "below_conduction_band_eV": 0.23}], "formation_energy_with_fermi_level_at_valence_band_top_eV": {"+1": 0.07, "0": 1.82, "-1": 3.56}, "formation_energy_with_fermi_level_in_mid_gap_eV": 1.06, "growth_for_these_energies": {"favours_the_defect": "most", "chemical_potentials_from_elements_at_0_K_eV": {"O": -5.53, "P": -1.86}, "in_equilibrium_with": ["solid Sr₃AlP₃ (structure by analogy)", "solid SrAl₄ from the Materials Project", "solid Sr₂Al₆O₁₁ from the Materials Project"]}, "unpaired_electrons": {"+1": 0, "0": 1, "-1": 0}, "capture_of_a_carrier": {"charge_before": 0, "captures": "hole", "zero_phonon_line_eV": 1.74, "relaxation_energy_eV": 1.01, "mean_phonon_energy_meV": 24, "huang_rhys_factor": null, "classical_barrier_to_nonradiative_capture_eV": 0.14, "emission_peak_if_radiative_eV": 0.74, "emission_width_at_300_K_eV": 0.56}}, "ground_state": {"method": "r²SCAN", "program": "our DFT code", "energy_above_hull_meV_per_atom": 0, "magnetic_order": "none"}, "notes_on_the_results": {"notes": ["Aligned by the mean electrostatic potential, HSE06's valence-band top lies 0.28 eV below r²SCAN's, and its conduction-band bottom 0.07 eV above r²SCAN's, whose gap is 1.62 eV with the supercell's settings. Unless it is said below, a deep level stays put while those edges move, so its depth changes by that edge's shift.", "At a charge of +1, it has 2 Al at 1.85 Å and 2 Sr at 2.84 to 3.06 Å, where P had 2 Al at 2.39 Å and 4 Sr at 3.01 to 3.03 Å (of which 2 Sr are now 3.56 to 3.71 Å away), and lies 0.6 Å off the site. At a charge of 0, with one unpaired electron and 35% of the atoms' spin on one Al, it has 1 Al at 1.78 Å and 3 Sr at 2.44 to 3.01 Å, where P had 2 Al at 2.39 Å and 4 Sr at 3.01 to 3.03 Å (of which 1 Sr is now 3.45 Å away and 1 Al is now 3.40 Å away), and lies 0.8 Å off the site. At a charge of −1, it has 1 Al at 1.76 Å and 3 Sr at 2.38 to 2.99 Å, where P had 2 Al at 2.39 Å and 4 Sr at 3.01 to 3.03 Å (of which 1 Sr is now 3.44 Å away and 1 Al is now 3.44 Å away), and lies 1.0 Å off the site, and one Sr atom has moved 0.8 Å towards the defect's site.", "At a charge of 0 the defect can capture a hole from the valence-band top, which frees 1.74 eV. The atoms then move, by 11.7 amu^½ Å in mass-weighted distance, and give 1.01 eV to phonons, so the emission peaks at 0.74 eV. Of that relaxation, 0.14 eV is the correction for the cell's size, mostly for the ions' polarisation beyond it. The motion and its forces are only those within the cell. By the forces that set off that motion, the phonons' mean energy is 24 meV, and so the Huang–Rhys factor is 41. That makes the band 0.37 eV wide at half its height in the cold, and 0.56 eV at 300 K. The two states' parabolas cross 0.14 eV up, which is the classical barrier to capture without light. Any error in HSE06's gap passes into these energies. Stiff modes rule the phonons' mean energy, and far softer ones the atoms' motion, so that Huang–Rhys factor can't be trusted. In our tests in GaN, this method's emission peaks were 0.15 to 0.9 eV too low.", "The charge 0 is stable by only 0.01 eV, which is within this method's error, so it may not be stable at all. Only the nearest neighbours are listed, so longer bonds may be left out.", "The remaining notes are on the crystal's structure and ground state.", "Learned potentials relaxed some other structures of this formula and put them higher, and DFT didn't calculate them, so one may still be lower."]}, "run_times": {"this_property": ["Our DFT code, r²SCAN single point (18 atoms, 24 k-points): 9 s on 4 vCPUs (AMD EPYC).", "Our DFT code, HSE06 single point (18 atoms, 36 k-points): 84 s on 32 vCPUs (AMD EPYC).", "Our DFT code, r²SCAN single point with band energies (18 atoms, 50 k-points, bands at 4 k-points): 13 s on 4 vCPUs (AMD EPYC).", "Our DFT code, r²SCAN DFPT Γ-point phonons, permittivity and Born charges with their ground state (18 atoms, 32 k-points, further k-points of its own for the field's response): 81 s on 16 vCPUs (AMD EPYC).", "pydefect, finite-size charge corrections, 17 runs: 2 to 4 s each on 4 vCPUs, summing to 47 s.", "Its runs, timed or not, include those on the perfect crystal, and any on an element, but not those behind its hull of competing phases."]}}